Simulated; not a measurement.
{"formula": "Rb5Ti2F12", "space_group": "P1", "property": "band gap", "method": {"name": "HSE06, without phonons or spin–orbit coupling", "program": "dft", "known_error": "In our tests on 44 magnetic insulators of 3d metals, HSE06 missed the measured gap, mostly an edge of absorption, by 0.7 eV on average, and was usually too wide."}, "notes": ["The least direct gap is taken within one spin.", "HSE06 can hold up moments and open a false gap in a compound that is really a metal, as many with one d electron or a mixed valence are.", "Coordinates of k are in the reciprocal axes of the conventional cell.", "The remaining notes are on the crystal's structure and ground state.", "r²SCAN+U can choose the wrong magnetic order, or give one to a crystal that really has none.", "A U can give moments to a compound with one d electron that really has none, as it does the metal SrVO₃, and VO₂, whose ions really pair."], "caution": "The crystal's structure or ground state is in some doubt; see the notes after the results.", "structure": {"cell": {"a": 6.247, "b": 7.352, "c": 8.674, "alpha": 84.7, "beta": 84.65, "gamma": 67.57}, "sites": [["Rb", "1a", 0, 0, 0], ["Rb", "1a", 0.0425, 0.844, 0.4348], ["Rb", "1a", 0.2952, 0.4072, 0.1056], ["Rb", "1a", 0.525, 0.815, 0.7427], ["Rb", "1a", 0.7632, 0.3937, 0.3853], ["Ti", "1a", 0.2196, 0.3602, 0.6549], ["Ti", "1a", 0.5373, 0.9013, 0.2096], ["F", "1a", 0.1414, 0.1523, 0.6018], ["F", "1a", 0.1322, 0.3013, 0.8595], ["F", "1a", 0.2824, 0.4332, 0.4468], ["F", "1a", 0.2738, 0.5751, 0.7254], ["F", "1a", 0.2023, 1.0916, 0.2353], ["F", "1a", 0.5305, 0.1986, 0.6656], ["F", "1a", 0.4114, 0.7155, 0.1343], ["F", "1a", 0.5225, 0.805, 0.4231], ["F", "1a", 0.5581, 0.9965, -0.0047], ["F", "1a", 0.6736, 0.0984, 0.2567], ["F", "1a", 0.9119, 0.539, 0.6251], ["F", "1a", 0.8685, 0.7053, 0.1884]], "relaxed_in": "r²SCAN+U (U = 1.4 eV on Ti)", "starting_structure": "a calculated one from the Alexandria database"}, "values": {"band_gap_eV": 1.47, "gap_type": "indirect, but nearly direct", "valence_top_at": "zone-boundary point k = (0.5, 0.5, 0.5)", "conduction_bottom_at": "Γ", "least_direct_gap_eV": 1.49, "least_direct_gap_at": "zone-boundary point k = (0.5, 0.5, 0)", "sizes_of_the_largest_moments_within_atomic_spheres_μB": {"Ti": 0.71}}, "ground_state": {"method": "r²SCAN+U", "program": "dft", "energy_above_hull_meV_per_atom": 35, "band_gap_eV": 0.39, "magnetic_order": "ferromagnetic", "kind_of_order_is_decided_in_this_method": false}, "notes_on_the_results": {"notes": ["Both edges belong to the majority spin.", "The remaining notes are on the crystal's structure and ground state.", "The crystal's relaxation moved far from the starting structure.", "The magnetic order is undecided, since the lowest states are too close to rank with confidence."]}, "run_times": {"this_property": ["HSE06 single point with band energies (19 atoms, 24 k-points, bands at 6 k-points, spin-polarised): 2.4 min on 16 vCPUs (Intel Xeon)."]}}